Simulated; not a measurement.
{"formula": "Ba6Au5Bi", "space_group": "Immm", "property": "relaxed structure and formation energy", "method": {"name": "r²SCAN", "program": "our DFT code", "known_error": "On alloys and other crystals with few anions or none in our tests, it missed measured formation enthalpies by 0.05 eV per atom and volumes by 1.5% on average. Its competing phases and elements may have used any of our builds. Put on one zero, their energies agreed within 0.13 meV per atom in nine of ten, but about one magnetic run in fifty ended in another state."}, "notes": ["A learned potential took the relaxation's first steps, and DFT finished it. No distortion of lower symmetry was looked for, except any that an order of spins or orbitals brings, so the crystal may be unstable against one.", "The values with spin–orbit coupling rest on a further run, with no atom moved. All the others leave it out. In our tests on six compounds, our DFT code and VASP differed by 0.01 eV per atom on average in the coupling's effect on the formation energy.", "The hull is built from a list of measured and predicted phases of these elements, in the same method. Most of those were relaxed by a learned potential and then loosely by DFT, which in a few left the potential's cell as it was.", "In our tests the cohesive energies of 22 transition metals missed by 0.4 eV per atom on average, and a compound carries its elements' errors in proportion.", "Without spin–orbit coupling, which lowers free atoms of Tl, Pb, Bi and Po, the cohesive energy is too high.", "The states at the Fermi level are averaged over about 0.1 eV.", "A label such as Ba1 counts that element's sites, in the structure's order.", "The formation energy is relative to bcc Ba, fcc Au and rhombohedral Bi.", "Our list of phases has no other structure of this formula, so none was compared."], "structure": {"cell": {"a": 5.699, "b": 8.121, "c": 17.263}, "sites": [["Ba", "4g", 0, 0.2393, 0], ["Ba", "8l", 0, 0.2534, 0.3295], ["Au", "2b", 0, 0.5, 0.5], ["Au", "4i", 0, 0, 0.1676], ["Au", "4j", 0.5, 0, 0.3331], ["Bi", "2c", 0.5, 0.5, 0]], "relaxed_in": "r²SCAN", "before_relaxation": {"source": "a calculated one from the Alexandria database", "space_group": "Immm", "cell": {"a": 5.779, "b": 8.192, "c": 17.443}, "sites": [["Ba", "4g", 0, 0.2411, 0], ["Ba", "8l", 0, 0.2531, 0.33], ["Au", "2b", 0, 0.5, 0.5], ["Au", "4i", 0, 0, 0.1684], ["Au", "4j", 0.5, 0, 0.3341], ["Bi", "2c", 0.5, 0.5, 0]]}}, "values": {"formation_energy_eV_per_atom": -0.824, "energy_above_hull_meV_per_atom": 56, "cohesive_energy_eV_per_atom": 3.46, "band_gap_eV": 0.0, "states_at_fermi_level_per_eV_per_atom": 0.73, "unenhanced_sommerfeld_coefficient_mJ_per_K2_per_mol_of_atoms": 1.73, "density_g_per_cm3": 8.39, "volume_Å3_per_atom": 33.29, "magnetic_order": "none", "formation_energy_with_spin_orbit_eV_per_atom": -0.809, "band_gap_with_spin_orbit_eV": 0.0, "states_at_fermi_level_with_spin_orbit_per_eV_per_atom": 0.71, "dimensions_of_bonding": 3, "is_polar": false, "nearest_neighbours_Å": {"Ba–Au": 3.45, "Ba–Bi": 3.55}, "neighbours": {"Ba1": "6 Au (2 at 3.45, 2 at 3.49 and 2 at 3.58 Å), 2 Bi at 3.55 Å and 5 Ba (1 at 3.89 and 4 at 4.10 Å)", "Ba2": "7 Au at 3.45 to 3.56 Å, 1 Bi at 3.59 Å and 6 Ba at 3.96 to 4.12 Å", "Au1": "8 Ba (4 at 3.45 and 4 at 3.56 Å)", "Au2": "8 Ba (2 at 3.47, 4 at 3.48 and 2 at 3.49 Å) [cube]", "Au3": "8 Ba (2 at 3.45, 4 at 3.52 and 2 at 3.58 Å)", "Bi": "8 Ba (4 at 3.55 and 4 at 3.59 Å)"}, "lowest_mixture_of_other_formulas": [{"formula": "BaAu", "space_group": "Pnma", "share_of_atoms": 0.639, "formation_energy_eV_per_atom": -0.789, "structure_is_from": "the Materials Project"}, {"formula": "Ba5AuBi3", "space_group": "P6_3/mcm", "share_of_atoms": 0.25, "formation_energy_eV_per_atom": -1.144, "structure_is_from": "our own calculations"}, {"formula": "Ba3Au5", "space_group": "Cmcm", "share_of_atoms": 0.111, "formation_energy_eV_per_atom": -0.81, "structure_is_by_analogy": true}], "energy_above_that_mixture_meV_per_atom": 56}, "notes_on_the_results": {"notes": ["No lower state came from starting with parallel or opposed spins."]}, "run_times": {"relaxation_and_ground_state": ["The learned potential PET-MAD, first guess at the structure, which DFT may not use (12 atoms): 8 s on 4 vCPUs (AMD EPYC).", "Our DFT code, r²SCAN single point, 9 runs (12 atoms): from 8 s (72 k-points, light settings) to 22 s (72 k-points, spin-polarised, light settings) on 4 vCPUs (AMD EPYC), summing to 2.1 min.", "Our DFT code, r²SCAN single point, 2 runs: 16 s (12 atoms, 240 k-points) and 21 s (24 atoms, 36 k-points, spin-polarised, light settings) on 16 vCPUs (Intel Xeon).", "Our DFT code, r²SCAN relaxation (12 atoms, 120 k-points, 4 steps): 16 s on 16 vCPUs (Intel Xeon).", "Our DFT code, r²SCAN single point with band energies (12 atoms, 135 k-points, bands at 116 k-points): 18 s on 16 vCPUs (Intel Xeon).", "Our DFT code, r²SCAN single point with density of states (12 atoms, 48 k-points, 384-point k-mesh for the density of states): 18 s on 16 vCPUs (Intel Xeon).", "Our DFT code, r²SCAN+SOC single point with density of states (12 atoms, 48 k-points, 384-point k-mesh for the density of states): 2.3 min on 16 vCPUs (Intel Xeon).", "Together these used 69 vCPU-minutes."]}}